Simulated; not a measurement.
{"formula": "Ba2Ca3Si7", "space_group": "P-62m", "property": "optical response and colour of a metal", "method": {"name": "r²SCAN", "program": "dft", "known_error": "In our tests on 21 metals, its reflectance near 633 nm missed the measured one by 4 percentage points in the median, but by 19 to 28 in copper, TiN and AuAl₂, and in an earlier test by 38 in VN."}, "notes": ["The spectrum is that of independent particles, without local fields or spin–orbit coupling. The free electrons' damping isn't calculated, but taken as 0.1 eV. The transitions between bands are smeared by 0.1 eV, and their lifetimes, which would smooth peaks and dips, are left out.", "A reflectance is a flat surface's at normal incidence, and the colour is that of its mirror reflection in daylight. They and ε are means over polarisations. The film is free-standing and has that mean ε, and the sunlight is AM1.5G. The sphere is far smaller than the wavelength, and a value for a range is a mean over photon energy. The dip is the lowest clear local minimum from 390 to 750 nm, and its place is only rough.", "The lowest plasmon is taken as the first energy at which ε₁ rises through zero with an ε₂ under 2, or under 5 if that zero is sharp. The strongest peak of energy loss can lie far higher. Over 8 eV ε₁ often grazes zero, so the plasmon can be many eV wide, and another zero could have counted. Its energy hasn't been tested against measurement."], "caution": "Some of these results are doubtful; see the notes after them.", "structure": {"cell": {"a": 9.163, "c": 4.077}, "sites": [["Ba", "2c", "1/3", "2/3", 0], ["Ca", "3g", 0.2511, 0, 0.5], ["Si", "1a", 0, 0, 0], ["Si", "3f", 0.7409, 0, 0], ["Si", "3g", 0.5972, 0, 0.5]], "relaxed_in": "r²SCAN", "starting_structure": "a calculated one, made by putting other elements into a structure from the Materials Project or the Crystallography Open Database and relaxing it with the learned potential PET-OMat"}, "values": {"unscreened_plasma_energy_of_free_electrons_eV": 2.34, "least_unscreened_plasma_energy_over_polarisations_eV": 1.01, "polarisation_of_plasmon_and_onset": "along c", "lowest_plasmon_eV": 12.27, "interband_onset_eV": null, "reflectance_percent": {"450 nm": 43, "550 nm": 38, "633 nm": 33, "650 nm": 34}, "permittivity_at_633_nm": {"ε1": 8.9, "ε2": 7.7}, "dip_in_reflectance": {"wavelength_nm": 620, "reflectance_percent": 33}, "interband_ε2": {"0.5 eV": 21, "0.75 eV": 22, "1 eV": 12, "1.25 eV": 10, "1.5 eV": 11, "2 eV": 7.4, "3 eV": 18, "5 eV": 7.9}, "colour_CIELAB": {"L*": 68, "a*": -3, "b*": -7, "C*": 8}, "sunlight_absorbed_by_an_opaque_piece_percent": 58, "daylight_through_a_10_nm_film_percent": 36, "width_of_hyperbolic_range_eV": 0.2, "absorption_of_a_small_sphere_in_water_um2_per_um3": {"400 to 700 nm": 10, "700 to 1350 nm": 6.7}, "mean_interband_ε2_from_800_to_2500_nm": 15}, "ground_state": {"method": "r²SCAN", "program": "dft", "energy_above_hull_meV_per_atom": 3, "magnetic_order": "none"}, "notes_on_the_results": {"notes": ["The free electrons' plasma energy is 2.34 eV (1.0 across c and 3.8 along c). The plasmon is given for light polarised along c, where the crystal conducts best. That polarisation's ε₁ first rises through zero at 0.89 eV, but with an ε₂ of 12 that is too damped to count as a plasmon. The lowest zero that is sharp, or has little loss, is the plasmon at 12.27 eV.", "Up to 8 eV, the mean ε₂ of the transitions between bands has local peaks of 26 at 0.6 eV and 19 at 3.1 eV. For light polarised along c, the ε₂ of the transitions between bands is already over 1 at 0.3 eV, the lowest energy that is looked at, so no onset is given. A clear window, in which it stays under 1 just above the plasmon, is looked for only where the plasmon lies under 5 eV.", "At 633 nm, depending on the polarisation, it reflects 36% across c and 28% along c, a contrast of 8 points.", "Between 0.5 and 5 eV, a small sphere of it in water absorbs with its most prominent peak at 1.87 eV, where its cross-section for each volume is 9.8 μm² per μm³ and ε is 1.9 + 7.5i for the polarisation that absorbs most. By 5 eV that cross-section has risen further, to 70. The sphere's plasmon needs ε₁ near −3.5 and a small ε₂.", "From 0.3 eV, the lowest energy that is looked at, to 0.50 eV the crystal is hyperbolic: ε₁ is negative for one polarisation and positive for another, and in both larger in size than ε₂. The loss matters least at 0.30 eV, where ε is 29 + 22i across c and −120 + 56i along c. Its upper end is set by the positive ε₁, and just beyond it ε is 29 + 29i across c.", "Its free electrons move almost only along one direction. Such a metal often opens a gap by a Peierls distortion, which needs a larger cell or less symmetry than the relaxation allows."]}, "run_times": {"this_property": ["r²SCAN single point with independent-particle optics (12 atoms, 275 k-points, 108 empty bands, k·p interpolation between the k-points): 44 min on 4 vCPUs (AMD EPYC)."]}}